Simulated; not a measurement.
{"formula": "BaGeS3", "space_group": "P2_1/c", "property": "effective masses", "method": {"name": "r²SCAN+rVV10 without spin–orbit coupling or phonons, as the bare bands' conductivity masses, averaged over each edge's carriers at 300 K", "program": "The DFT code and BoltzTraP2 26.3.1", "known_error": "In our tests against HSE06 with spin–orbit coupling, r²SCAN's mean masses were 8% off for the electrons of 12 semiconductors and 13% off for the holes of nine, which were mostly too light."}, "notes": ["A carrier's mass is the harmonic mean over directions.", "The distance to the next band is the least at one k-point, among the states within 0.1 eV of the edge.", "Coordinates of k are in the reciprocal axes of the conventional cell.", "The remaining notes are on the crystal's structure and ground state.", "A crystal with this formula and space group has been made, but this one began from another, predicted structure, and needn't have the same arrangement of atoms.", "The gap in r²SCAN+rVV10 is typically 20 to 30% too narrow, by our tests."], "caution": "The crystal's structure or ground state is in some doubt; see the notes after the results.", "values": {"electron_mass_mₑ": 0.73, "electron_masses_by_direction_mₑ": {"along b": 0.51, "at 4° from [10−1]": 0.65, "at 29° from the normal to the bc plane": 1.7}, "electron_density_of_states_mass_mₑ": 0.78, "effective_density_of_conduction_states_at_300_K_per_cm3": 1.7e+19, "conduction_bottom_at": "Γ", "distance_to_the_next_conduction_band_eV": 0.03, "hole_mass_mₑ": 1.4, "hole_masses_by_direction_mₑ": {"along b": 0.84, "at 4° from c": 1.3, "at 4° from the normal to the bc plane": 4.0}, "hole_density_of_states_mass_mₑ": 1.6, "effective_density_of_valence_states_at_300_K_per_cm3": 4.9e+19, "valence_top_at": "zone-boundary point k = (0.5, 0, 0)", "distance_to_the_next_valence_band_eV": 0.09}, "structure": {"cell": {"a": 6.077, "b": 6.86, "c": 12.08, "beta": 98.88}, "sites": [["Ba", "4e", 0.1251, 0.1669, 0.1533], ["Ge", "4e", 0.4254, 0.6761, 0.0701], ["S", "4e", 0.0845, 0.7017, 0.1031], ["S", "4e", 0.3782, 0.078, 0.8598], ["S", "4e", 0.4207, 0.6221, 0.8825]], "relaxed_in": "r²SCAN+rVV10", "starting_structure": "a calculated one from the Alexandria database"}, "ground_state": {"method": "r²SCAN+rVV10", "program": "dft", "energy_above_hull_meV_per_atom": 37, "magnetic_order": "none"}, "notes_on_the_results": {"notes": ["The remaining notes are on the crystal's structure and ground state.", "The crystal's relaxation moved far from the starting structure.", "The crystal lies 37 meV per atom above another structure of this formula, one from the Materials Project in space group P2_1/c too but with its atoms arranged differently."]}, "run_times": {"this_property": ["r²SCAN+rVV10 single point with band energies, 5 runs (20 atoms, 24 k-points): from 11 s (bands at 38 k-points) to 50 s (bands at 320 k-points) on 16 vCPUs (AMD EPYC), summing to 2.6 min.", "BoltzTraP2, band interpolation and Boltzmann transport (20 atoms, 8 bands, 497 irreducible k-points): 4 s on 4 vCPUs (AMD EPYC).", "Together these used 42 vCPU-minutes."]}}